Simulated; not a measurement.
{"formula": "SrY2O4", "space_group": "Pnma", "property": "point defect", "of": {"defect": "Y on Sr's site"}, "method": {"name": "r²SCAN supercell at one k-point, searched from several starting structures in PBEsol, corrected for its size, and set against HSE06's band edges, with the energies of the states that are stable or nearly so from a larger supercell of 168 atoms", "program": "VASP 6.6.1, with our DFT code for the band edges and the permittivity, and pydefect 0.10.1 for the correction", "known_error": "This sort of defect wasn't checked systematically, but donors' levels deeper than 0.1 eV were 0.4 eV from measured ones on average, and anion vacancies' 0.6 eV; formation energies were 0.5 eV off for Schottky and Frenkel pairs, nearly all in halides, and a like calculation of neutral oxygen vacancies was 0.8 eV off; those tests had no larger supercell."}, "notes": ["Charges from +1 to −1 were calculated, in a supercell of 84 atoms whose images lie 10.1 Å apart. There, at one mean-value k-point, away from Γ, VASP relaxed 19 defect structures with PBEsol, and then, with r²SCAN, the best at each charge that the defect held. A relaxation stops, often at its first step in the second functional, once it is predicted to gain under 4 meV more in the first or 8 meV in the second, and that gain is counted. One that runs out of steps may have up to 50 meV left. The size correction (after Kumagai and Oba) uses a static permittivity of 17 to 22 by axis.", "Only the nearest neighbours are listed, so longer bonds may be left out. Where Y has a partly filled d shell, its levels are less sure, since r²SCAN misplaces such a shell. HSE06 often makes so wide a gap too narrow, by a few tenths of an eV or, in the widest, by over 2 eV, so levels may lie further from one edge or both than is given, and one just inside the true gap may be missed. The edges' error also passes into the formation energies of charged states, and of those with a shallow or localised carrier.", "The remaining notes are on the crystal's structure and ground state.", "The gap in r²SCAN is typically 20 to 30% too narrow, by our tests."], "caution": "Some of these results are doubtful; see the notes after them.", "values": {"host_band_gap_eV": 5.31, "stable_charges": [1, 0], "further_charges_may_be_stable": true, "transition_levels": [{"charges": "+1/0", "above_valence_band_eV": null, "below_conduction_band_eV": null}], "formation_energy_with_fermi_level_at_valence_band_top_eV": {"+1": -3.36, "0": null, "-1": 6.9}, "formation_energy_with_fermi_level_in_mid_gap_eV": -0.71, "growth_for_these_energies": {"favours_the_defect": "most", "chemical_potentials_from_elements_at_0_K_eV": {"Y": -0.64, "Sr": 0.0}, "in_equilibrium_with": ["elemental Sr", "solid Y₂O₃ from the Materials Project"]}, "opposite_growth": {"chemical_potentials_from_elements_at_0_K_eV": {"Y": -8.07, "Sr": -4.85}, "in_equilibrium_with": ["O₂ gas at 1000 K and 1 bar", "solid SrO from the Materials Project"], "adds_to_formation_energy_eV": 2.58}, "unpaired_electrons": {"+1": 0, "0": 1}}, "structure": {"cell": {"a": 10.072, "b": 3.409, "c": 11.92}, "sites": [["Sr", "4c", 0.2472, 0.25, 0.1496], ["Y", "4c", 0.0769, 0.25, 0.3879], ["Y", "4c", 0.0771, 0.25, 0.8895], ["O", "4c", 0.075, 0.25, 0.5773], ["O", "4c", 0.2886, 0.25, 0.8249], ["O", "4c", 0.3742, 0.25, 0.5199], ["O", "4c", 0.4853, 0.25, 0.2839]], "relaxed_in": "r²SCAN", "starting_structure": "a measured one from the Crystallography Open Database"}, "ground_state": {"method": "r²SCAN", "program": "our DFT code", "energy_above_hull_meV_per_atom": 0, "magnetic_order": "none"}, "notes_on_the_results": {"notes": ["Aligned by the mean electrostatic potential, HSE06's valence-band top lies 0.75 eV below r²SCAN's, and its conduction-band bottom 0.27 eV above r²SCAN's, whose gap is 4.29 eV with the supercell's settings. Unless it is said below, a deep level stays put while those edges move, so its depth changes by that edge's shift.", "With r²SCAN, VASP also relaxed the states that are stable or nearly so in a larger supercell, of 168 atoms whose images lie 14.4 Å apart, and corrected them likewise. That changed their energies by −0.02 eV at +1, −0.03 eV at 0 with the electron trapped and 0.00 eV at −1. The results include those changes, while the structures, the relaxation that follows a capture and any other state's energy are the first cell's. Counting from the valence-band top, the first cell alone gave (+1/0) at 4.77 eV. Not all of that is settled.", "It isn't known whether the defect can turn negative.", "At a charge of +1, it has 8 O at 2.38 to 2.84 Å, where Sr had 8 O at 2.61 to 2.88 Å. At a charge of 0 the defect has the localised electron. 53% of its orbital is on one Y. The Y's 8 bonds to O, of 2.38 to 2.84 Å, change by between −0.11 and +0.11 Å.", "The following capture's numbers are only for information, and aren't settled, since the energy of one of its two charges isn't. At a charge of 0 the defect can capture a hole from the valence-band top, which frees 4.77 eV. The atoms then move, by 1.7 amu^½ Å in mass-weighted distance, and give 0.79 eV to phonons, so the emission peaks at 3.98 eV. Of that relaxation, 0.36 eV is the correction for the cell's size, mostly for the ions' polarisation beyond it. The motion and its forces are only those within the cell. By the forces that set off that motion, the phonons' mean energy is 55 meV, and so the Huang–Rhys factor is 14. That makes the band 0.49 eV wide at half its height in the cold, and 0.55 eV at 300 K. The two states' parabolas cross 5.0 eV up, which is the classical barrier to capture without light. Any error in HSE06's gap passes into these energies.", "At a charge of −1 the extra electrons spread widely from each of the search's usual starting structures that settled in PBEsol, whose conduction band lies too low. So four distorted starting structures were relaxed again at a k-point where that band lies 0.69 eV higher. The lowest structure that kept those electrons localised was relaxed in r²SCAN at the usual k-point, and kept them there too.", "At a charge of 0 the electron is loosely trapped. In our tests such ones came out up to 1.1 eV deeper than in HSE06, so that charge's energy and levels aren't settled.", "These numbers aren't settled, and are only for information. With the Fermi level at the valence-band top, the formation energy came out at 1.41 eV at a charge of 0. A localised carrier's energy is from an orbital of the distorted cell without it, and moves with its band edge from r²SCAN to HSE06. Counted from the valence-band top, the runs put the level (+1/0) at 4.77 eV.", "O₂ is taken as no richer than at 1000 K and 1 bar, and all else is at 0 K. With the Fermi level less than 3.36 eV above the valence-band top its energy is below zero, so it would form until it had pushed the Fermi level back."]}, "run_times": {"this_property": ["Our DFT code, r²SCAN single point (28 atoms, 24 k-points): 5 s on 16 vCPUs (AMD EPYC).", "Our DFT code, HSE06 single point with band energies (28 atoms, 12 k-points, bands at 5 k-points): 2.6 min on 16 vCPUs (AMD EPYC).", "Our DFT code, r²SCAN single point with band energies (28 atoms, 48 k-points, bands at 4 k-points): 25 s on 4 vCPUs (Intel Xeon 6975P-C).", "Our DFT code, r²SCAN DFPT Γ-point phonons, permittivity and Born charges with their ground state (28 atoms, 24 k-points, further k-points of its own for the field's response): 80 s on 16 vCPUs (AMD EPYC).", "pydefect, finite-size charge corrections, 28 runs: 2 to 8 s each on 4 vCPUs, summing to 98 s.", "Its runs, timed or not, include those on the perfect crystal, and any on an element, but not those behind its hull of competing phases."]}}